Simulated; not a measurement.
{"formula": "Y2Au4Ga3Ge", "space_group": "P-4m2", "property": "orbital make-up of the electronic states", "method": {"name": "r²SCAN, with Löwdin's projections of the states", "program": "our DFT code", "known_error": "In our tests on 61 crystals, our DFT code and VASP agreed within 0.05 eV on a centre and 1 point on a share nine times in ten, but another choice of orbitals often changes a share by 10 to 60% of itself, and typically moves a centre by 0.1 eV, or by 0.3 for an early metal's d and 0.7 for a metal's p."}, "notes": ["Our DFT code projects the states on free atoms' orbitals, made orthogonal by Löwdin's method, and our own script averages over energy, so counts and shares are approximate.", "A shell's centre is the mean energy of the middle 80% of its filled states, over all its element's atoms, and its marks are the means around their 10% and 90% points. Its count includes its share of the bonds, so a formally empty shell has one too.", "Energies are from the Fermi level, and states are counted down to −12 eV, or −17 for Y 4d, Ga 4s, Ga 4p, Ge 4s and Ge 4p. A shell may have gaps between its marks, so its centre is a mean and needn't be a level. Weight in a distant band can pull a mark far out, and the centre too.", "Densities of states are of both spins, and are converged to about 5%, except beside narrow peaks and in dips. Those at the Fermi level are averaged over about 0.1 eV, so beside a steep edge they take in its tail.", "The rest of the states lies in shells that aren't named, such as most elements' outer s, or in no orbital, as between the atoms. Most metals' empty p shells aren't projected on, so their neighbours' counts and shares take in part of that weight.", "The d shell of Y is wide enough to take in part of the neighbours' states, so its weight in the filled states and at the Fermi level can be too high.", "These states are calculated without spin–orbit coupling, which would split Au 5d."], "structure": {"cell": {"a": 4.25, "c": 10.902}, "sites": [["Y", "2g", 0, 0.5, 0.2409], ["Au", "1a", 0, 0, 0], ["Au", "1b", 0.5, 0.5, 0], ["Au", "2g", 0, 0.5, 0.6398], ["Ga", "1c", 0.5, 0.5, 0.5], ["Ga", "2g", 0, 0.5, 0.8654], ["Ge", "1d", 0, 0, 0.5]], "relaxed_in": "r²SCAN", "starting_structure": "a calculated one from the Alexandria database"}, "values": {"filled_shells": {"Y 4d": {"electrons_per_atom": 2.0, "centre_eV": -2.47, "lower_mark_eV": -7.2, "upper_mark_eV": -0.3}, "Au 5d": {"electrons_per_atom": 9.5, "centre_eV": -5.38, "lower_mark_eV": -6.7, "upper_mark_eV": -3.7}, "Ga 4s": {"electrons_per_atom": 1.3, "centre_eV": -6.91, "lower_mark_eV": -9.6, "upper_mark_eV": -1.8}, "Ga 4p": {"electrons_per_atom": 2.5, "centre_eV": -3.46, "lower_mark_eV": -7.4, "upper_mark_eV": -0.5}, "Ge 4s": {"electrons_per_atom": 1.5, "centre_eV": -8.77, "lower_mark_eV": -11.2, "upper_mark_eV": -2.5}, "Ge 4p": {"electrons_per_atom": 2.9, "centre_eV": -3.82, "lower_mark_eV": -7.7, "upper_mark_eV": -0.8}}, "states_at_the_fermi_level_per_eV_per_atom": 0.4, "mean_states_per_eV_per_atom_in_ranges_from_the_fermi_level": {"−1.5 to 0 eV": 0.45, "−0.3 to 0 eV": 0.44, "0 to 0.3 eV": 0.37, "0 to 1.5 eV": 0.32}, "shares_at_the_fermi_level_percent": {"Y 4d": 36, "Ga 4p": 30, "Au 5d": 11, "Ge 4p": 7, "Ga 4s": 5, "Ge 4s": 2, "the rest": 9}, "states_at_the_fermi_level_per_eV_per_atom_of_its_element": {"Y 4d": 0.72, "Au 5d": 0.11, "Ga 4s": 0.061, "Ga 4p": 0.4, "Ge 4s": 0.075, "Ge 4p": 0.28}}, "ground_state": {"method": "r²SCAN", "program": "our DFT code", "energy_above_hull_meV_per_atom": 42, "magnetic_order": "none"}, "notes_on_the_results": {"notes": ["Within 1.5 eV of the Fermi level the density of states, per eV and atom and averaged over about 0.1 eV, is highest (0.53) at −1.35 eV. It stays above half of that from −2.78 to +1.23 eV, which reaches beyond those 1.5 eV. Within 1.5 eV of the Fermi level it is lowest (0.18) at +1.45 eV."]}, "run_times": {"this_property": ["Our DFT code, r²SCAN single point with density of states (10 atoms, 324 k-points, 1,536-point k-mesh for the density of states): 40 s on 16 vCPUs (AMD EPYC)."]}}